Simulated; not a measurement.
{"formula": "Ba6Pt2AuBr3", "space_group": "C2/m", "property": "relaxed structure and formation energy", "method": {"name": "r²SCAN+rVV10", "program": "our DFT code"}, "notes": ["A learned potential took the relaxation's first steps, and DFT finished it. No distortion of lower symmetry was looked for, except any that an order of spins or orbitals brings, so the crystal may be unstable against one.", "The values with spin–orbit coupling rest on a further run, with no atom moved. All the others leave it out. In our tests on six compounds, our DFT code and VASP differed by 0.01 eV per atom on average in the coupling's effect on the formation energy.", "The hull is built from a list of measured and predicted phases of these elements, in the same method. Most of those were relaxed by a learned potential and then loosely by DFT, which in a few left the potential's cell as it was.", "In our tests the cohesive energies of 22 transition metals missed by 0.4 eV per atom on average, and a compound carries its elements' errors in proportion.", "The states at the Fermi level are averaged over about 0.1 eV.", "A label such as Ba1 counts that element's sites, in the structure's order.", "The formation energy is relative to bcc Ba, fcc Pt, fcc Au and solid Br₂.", "Our list of phases has no other structure of this formula, so none was compared."], "values": {"formation_energy_eV_per_atom": -1.415, "energy_above_hull_meV_per_atom": 2, "cohesive_energy_eV_per_atom": 4.24, "band_gap_eV": 0.0, "states_at_fermi_level_per_eV_per_atom": 0.7, "unenhanced_sommerfeld_coefficient_mJ_per_K2_per_mol_of_atoms": 1.65, "density_g_per_cm3": 6.33, "volume_Å3_per_atom": 36.08, "magnetic_order": "none", "formation_energy_with_spin_orbit_eV_per_atom": -1.39, "band_gap_with_spin_orbit_eV": 0.0, "states_at_fermi_level_with_spin_orbit_per_eV_per_atom": 0.73, "dimensions_of_bonding": 3, "is_polar": false, "nearest_neighbours_Å": {"Ba–Pt": 3.11, "Ba–Au": 3.23, "Ba–Br": 3.42}, "neighbours": {"Ba1": "2 Pt at 3.12 Å, 1 Au at 3.23 Å and 3 Br (1 at 3.42 and 2 at 3.51 Å)", "Ba2": "2 Pt at 3.11 Å, 1 Au at 3.23 Å and 3 Br (1 at 3.43, 1 at 3.52 and 1 at 3.53 Å)", "Pt": "6 Ba (4 at 3.11 and 2 at 3.12 Å) [octahedron]", "Au": "6 Ba at 3.23 Å [octahedron]", "Br1": "6 Ba (2 at 3.42 and 4 at 3.52 Å) [BrBa₆ octahedron, angles 79 to 101°]", "Br2": "6 Ba (2 at 3.43, 2 at 3.51 and 2 at 3.53 Å) [BrBa₆ octahedron, angles 79 to 101°]"}, "lowest_mixture_of_other_formulas": [{"formula": "Ba2PtBr", "space_group": "R-3m", "share_of_atoms": 0.667, "formation_energy_eV_per_atom": -1.45, "structure_is_from": "Alexandria"}, {"formula": "Ba3Au2", "space_group": "R-3", "share_of_atoms": 0.208, "formation_energy_eV_per_atom": -0.629, "structure_is_from": "the Materials Project"}, {"formula": "BaBr2", "space_group": "Pnma", "share_of_atoms": 0.125, "formation_energy_eV_per_atom": -2.556, "structure_is_from": "the Materials Project"}], "energy_above_that_mixture_meV_per_atom": 2}, "structure": {"cell": {"a": 7.796, "b": 13.518, "c": 8.621, "beta": 107.63}, "sites": [["Ba", "4i", 0.2729, 0, 0.7832], ["Ba", "8j", 0.2453, 0.1727, 0.2171], ["Pt", "4g", 0, 0.3332, 0], ["Au", "2a", 0, 0, 0], ["Br", "2d", 0, 0.5, 0.5], ["Br", "4h", 0, 0.1648, 0.5]], "relaxed_in": "r²SCAN+rVV10", "before_relaxation": {"source": "a calculated one from the Alexandria database", "space_group": "C2/m", "cell": {"a": 7.985, "b": 13.83, "c": 8.787, "beta": 107.66}, "sites": [["Ba", "4i", 0.275, 0, 0.7846], ["Ba", "8j", 0.2453, 0.1735, 0.2151], ["Pt", "4g", 0, 0.3334, 0], ["Au", "2a", 0, 0, 0], ["Br", "2d", 0, 0.5, 0.5], ["Br", "4h", 0, 0.1657, 0.5]]}}, "notes_on_the_results": {"notes": ["Through its 3 Br, each Ba shares edges with 3 Ba, and corners with 9 Ba (Ba–Br–Ba 79 to 180°). That count leaves out Pt and Au.", "No moments survive from a start with parallel spins."], "on_the_method": {"known_error": "On compounds with a large volume per atom in our tests, it missed measured formation enthalpies by 0.06 eV per atom and volumes by 1.7% on average. Its competing phases and elements may have used any of our builds. Put on one zero, their energies agreed within 0.13 meV per atom in nine of ten, but about one magnetic run in fifty ended in another state."}}, "run_times": {"relaxation_and_ground_state": ["The learned potential PET-MAD, first guess at the structure, which DFT may not use (12 atoms): 14 s on 4 vCPUs (AMD EPYC).", "Our DFT code, r²SCAN+rVV10 single point (12 atoms, 3×3×3 k-mesh, spin-polarised): 31 s on 4 vCPUs (Intel Xeon).", "Our DFT code, r²SCAN+rVV10 single point, 2 runs (12 atoms, 84 k-points, light settings): 10 s and 16 s (spin-polarised) on 16 vCPUs (Intel Xeon).", "Our DFT code, r²SCAN+rVV10 relaxation, 2 runs (12 atoms): 17 s (100 k-points, 5 steps) and 45 s (192 k-points, 3 steps) on 16 vCPUs (Intel Xeon).", "Our DFT code, r²SCAN+rVV10 single point with band energies (12 atoms, 108 k-points, bands at 196 k-points): 26 s on 16 vCPUs (Intel Xeon).", "Our DFT code, r²SCAN+rVV10 single point with density of states (12 atoms, 45 k-points, 360-point k-mesh for the density of states): 37 s on 16 vCPUs (Intel Xeon).", "Our DFT code, r²SCAN+rVV10+SOC single point with density of states (12 atoms, 45 k-points, 360-point k-mesh for the density of states): 75 s on 16 vCPUs (Intel Xeon).", "Together these used 63 vCPU-minutes."]}}